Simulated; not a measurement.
{"formula": "K4PuO5", "space_group": "P-1", "property": "relaxed structure and formation energy", "method": {"name": "r²SCAN+U (U = 1 eV on Pu)", "program": "dft", "known_error": "On 18 oxides and halides of Np and Pu in our tests, each left out of the fit of its elements' energies, it missed measured formation enthalpies by 0.04 eV per atom on average, but, partly against estimated enthalpies, it put some halides 0.05 to 0.27 too low."}, "notes": ["A learned potential took the relaxation's first steps, and DFT finished it. No distortion of lower symmetry was looked for, except any that an order of spins or orbitals brings, so the crystal may be unstable against one.", "The values with spin–orbit coupling rest on a further run, with no atom moved and the spins started along c. All the others leave it out.", "The hull is built from a list of measured and predicted phases of these elements, in the same method. Most of those were relaxed by a learned potential and then loosely by DFT, which in a few left the potential's cell as it was.", "The energies of the metals with a U, and of O₂, F₂ and Cl₂, each have a shift that is fitted to measured formation enthalpies.", "The density takes Pu's mass number as 244.", "A label such as K1 counts that element's sites, in the structure's order.", "The formation energy is relative to bcc K, Pu's fitted energy and O₂'s fitted energy.", "Our list of phases has no other structure of this formula, so none was compared.", "The moments on plutonium are the spins alone, without the orbital moment, which opposes the spin and is usually as large or larger. The real moments on plutonium, and their order, may be quite different, or they may vanish.", "Plutonium has no stable isotope, so this crystal is radioactive.", "The formation energy isn't corrected for spin–orbit coupling.", "In our tests on NpO₂ and PuO₂, the gap in r²SCAN+U was 0.9 to 1.4 eV too narrow (against the measured gaps in McCleskey et al., J. Appl. Phys. 113, 013515, 2013).", "r²SCAN+U can choose the wrong magnetic order, or give one to a crystal that really has none."], "caution": "Some of these results are doubtful; see the notes after them.", "structure": {"cell": {"a": 6.435, "b": 6.438, "c": 9.661, "alpha": 108.97, "beta": 101.53, "gamma": 101.94}, "sites": [["K", "1a", 0, 0, 0], ["K", "1f", 0.5, 0, 0.5], ["K", "2i", 0.0058, 0.3927, 0.8033], ["K", "2i", 0.0189, 0.7963, 0.5948], ["K", "2i", 0.4992, 0.7993, 0.0952], ["Pu", "2i", 0.4921, 0.4064, 0.3048], ["O", "2i", 0.2849, 0.4063, 0.1072], ["O", "2i", 0.2941, 0.1005, 0.2665], ["O", "2i", 0.3049, 0.7432, 0.806], ["O", "2i", 0.3049, 0.2896, 0.658], ["O", "2i", 0.3134, 0.5691, 0.4586]], "relaxed_in": "r²SCAN+U (U = 1 eV on Pu)", "before_relaxation": {"source": "a guess, made by putting other elements into another crystal's structure, and relaxing or resizing it with learned potentials", "space_group": "P-1", "cell": {"a": 6.424, "b": 6.444, "c": 9.643, "alpha": 108.96, "beta": 101.53, "gamma": 102.19}, "sites": [["K", "1a", 0, 0, 0], ["K", "1f", 0.5, 0, 0.5], ["K", "2i", 0.0003, 0.3933, 0.7975], ["K", "2i", 0.0205, 0.8029, 0.5964], ["K", "2i", 0.4972, 0.7976, 0.0949], ["Pu", "2i", 0.4946, 0.4042, 0.3057], ["O", "2i", 0.2898, 0.4055, 0.1109], ["O", "2i", 0.2961, 0.0966, 0.2663], ["O", "2i", 0.3038, 0.7475, 0.806], ["O", "2i", 0.3057, 0.2902, 0.6581], ["O", "2i", 0.3151, 0.5687, 0.462]]}}, "values": {"formation_energy_eV_per_atom": -2.193, "energy_above_hull_meV_per_atom": 11, "band_gap_eV": 1.16, "gap_is_direct": true, "least_direct_gap_eV": 1.16, "density_g_per_cm3": 4.5, "volume_Å3_per_atom": 17.73, "magnetic_order": "ferromagnetic", "kind_of_order_is_decided_in_this_method": false, "net_moment_μB_per_formula_unit": 2.0, "band_gap_with_spin_orbit_eV": 1.09, "dimensions_of_bonding": 3, "is_polar": false, "nearest_neighbours_Å": {"Pu–O": 1.98, "K–O": 2.6}, "neighbours": {"K1": "6 O (2 at 2.60, 2 at 2.66 and 2 at 3.30 Å)", "K2": "6 O (2 at 2.65, 2 at 2.70 and 2 at 2.71 Å)", "K3": "6 O (3 at 2.62 to 2.67 and 3 at 3.04 to 3.13 Å)", "K4": "6 O at 2.62 to 3.12 Å", "K5": "6 O at 2.67 to 2.84 Å", "Pu": "6 O at 1.98 to 2.31 Å [PuO₆ octahedron, uneven bonds, angles 76 to 95°]", "O1 and O2": "1 Pu at 1.98 to 2.10 Å and 5 K at 2.60 to 3.13 Å", "O3 and O4": "1 Pu at 1.99 to 2.05 Å and 5 K (4 at 2.62 to 2.75 and 1 at 3.12 to 3.30 Å)", "O5": "2 Pu at 2.19 and 2.31 Å (104° apart) and 4 K at 2.65 to 3.04 Å"}, "shortest_distances_of_other_pairs_Å": {"K–K": 3.52, "Pu–Pu": 3.54, "K–Pu": 3.65}, "lowest_mixture_of_other_formulas": [{"formula": "K5PuO6", "space_group": "C2/m", "share_of_atoms": 0.6, "formation_energy_eV_per_atom": -2.103, "structure_is_from": "Alexandria"}, {"formula": "K3PuO4", "space_group": "Cmmm", "share_of_atoms": 0.4, "formation_energy_eV_per_atom": -2.356, "structure_is_from": "OQMD"}], "energy_above_that_mixture_meV_per_atom": 11}, "notes_on_the_results": {"notes": ["Through its 6 O, Pu shares an edge with 1 Pu. That count leaves out K.", "The relaxed crystal is itself among the listed phases, one built by analogy with a form of K₄UO₅.", "The magnetic order is undecided, since the lowest states are too close to rank with confidence.", "The gap depends on the order: in r²SCAN+U and on the same k-points, another state, with opposed spins and no net moment, has a gap that is 0.06 eV wider.", "Occupations of the f shells' natural orbitals, out of 1 for each spin, with U = 1 eV on Pu: Pu, majority 0.99, 0.97, 0.54, 0.43, 0.31, 0.21 × 2 and minority 0.32, 0.24, 0.21, 0.15, 0.13, 0.09, 0.00. These 5f orbitals are found without spin–orbit coupling, which would mix them, so the real states are combinations of them.", "The electrons with a U may settle in several states, and this is the lowest that a search found in this cell.", "The band gap is direct, at the zone-boundary point k = (0.5, 0, −0.5). Both edges of the gap belong to the majority spin. Here k is in the reciprocal axes of the conventional cell."]}, "run_times": {"relaxation_and_ground_state": ["The learned potential PET-OMat, first guess at the structure, which DFT may not use (20 atoms): 10 s on 4 vCPUs (Intel Xeon).", "r²SCAN+U single point, 28 runs (spin-polarised): from 30 s (20 atoms, 36 k-points) to 4.7 min (40 atoms, 64 k-points) on 16 vCPUs, summing to 39 min.", "r²SCAN+U single point, 3 runs (20 atoms, light settings): from 37 s (36 k-points) to 68 s (18 k-points, spin-polarised) on 4 vCPUs (Intel Xeon), summing to 2.5 min.", "r²SCAN+U search for the lowest filling of the orbitals, 2 runs (20 atoms, 12 k-points, spin-polarised, light settings): 66 s to 2.0 min each on 4 vCPUs (Intel Xeon).", "r²SCAN+U relaxation (20 atoms, 36 k-points, spin-polarised, 9 steps): 5.1 min on 16 vCPUs (Intel Xeon).", "r²SCAN+U single point with band energies, 4 runs (20 atoms, spin-polarised): from 30 s (18 k-points, bands at 18 k-points) to 2.9 min (128 k-points, bands at 140 k-points) on 16 vCPUs (Intel Xeon), summing to 7.2 min.", "r²SCAN+U+SOC single point with band energies (20 atoms, 18 k-points, bands at 18 k-points): 3.9 min on 16 vCPUs (Intel Xeon).", "Together these used 15 vCPU-hours."]}}